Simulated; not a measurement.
{"formula": "RbWOBr4", "space_group": "C2/m", "property": "orbital make-up of the electronic states", "method": {"name": "r²SCAN+U+rVV10 (U = 3 eV on W), with Löwdin's projections of the states", "program": "our DFT code", "known_error": "In our tests on eleven compounds of Cr to Ni, VASP's U, which acts on other orbitals than our DFT code's, gave the d states 1 to 9 points more of the valence edge, in one made the lowest empty state another band's, and moved the d states' centre up by up to 0.4 eV and the anion's p down by up to 0.6 in the five where those were compared, while another choice of orbitals often changes a share by 10 to 60% of itself."}, "notes": ["Our DFT code projects the states on free atoms' orbitals, made orthogonal by Löwdin's method, and our own script averages over energy, so counts and shares are approximate.", "A shell's centre is the mean energy of the middle 80% of its filled states, over all its element's atoms, and its marks are the means around their 10% and 90% points. Its count includes its share of the bonds, so a formally empty shell has one too.", "What a shell has below the lowest energy that is counted, as in the 2s bands of N, O and F, is left out, so its count can be short.", "Energies are from the valence-band top, and states are counted down to −12 eV, or −17 for Rb 4p. A shell may have gaps between its marks, so its centre is a mean and needn't be a level. Weight in a distant band can pull a mark far out, and the centre too.", "The U lowers the filled states of the shell that it acts on and raises the empty ones, so these figures depend on its size.", "The shares of the highest filled and the lowest empty state are means over any states that are degenerate with them. Those within 0.3 eV can differ, since a flatter band nearby can outweigh that state.", "The rest of the states lies in shells that aren't named, such as most elements' outer s, or in no orbital, as between the atoms. Most metals' empty p shells aren't projected on, so their neighbours' counts and shares take in part of that weight.", "These states are calculated without spin–orbit coupling, which would split Br 4p, Rb 4p and W 5d.", "The remaining notes are on the crystal's structure and ground state.", "The magnetic orders were compared without spin–orbit coupling, which is strong on W, and can change which is lowest.", "r²SCAN+U+rVV10 can choose the wrong magnetic order, or give one to a crystal that really has none.", "A U can give moments to a compound with one d electron that really has none, as it does the metal SrVO₃, and VO₂, whose ions really pair."], "caution": "The crystal's structure or ground state is in some doubt; see the notes after the results.", "structure": {"cell": {"a": 13.301, "b": 3.795, "c": 8.024, "beta": 108.61}, "sites": [["Rb", "2a", 0, 0, 0], ["W", "2d", 0, 0.5, 0.5], ["O", "2c", 0, 0, 0.5], ["Br", "4i", 0.3532, 0, 0.2039], ["Br", "4i", 0.3611, 0, 0.6536]], "relaxed_in": "r²SCAN+U+rVV10 (U = 3 eV on W)", "starting_structure": "a calculated one, made by putting other elements into a structure from the Materials Project or the Crystallography Open Database and relaxing it with the learned potential PET-OMat"}, "values": {"filled_shells": {"Rb 4p": {"electrons_per_atom": 6.0, "centre_eV": -9.67, "lower_mark_eV": -9.9, "upper_mark_eV": -9.5}, "W 5d": {"electrons_per_atom": 3.6, "centre_eV": -3.73, "lower_mark_eV": -5.8, "upper_mark_eV": -0.8}, "O 2p": {"electrons_per_atom": 4.8, "centre_eV": -4.49, "lower_mark_eV": -7.1, "upper_mark_eV": -1.8}, "Br 4p": {"electrons_per_atom": 5.4, "centre_eV": -1.81, "lower_mark_eV": -4.0, "upper_mark_eV": -0.7}}, "shares_within_0.3_eV_of_the_valence_band_top_percent": {"Br 4p": 67, "W 5d": 30, "the rest": 3}, "shares_within_0.3_eV_of_the_conduction_band_bottom_percent": {"W 5d": 64, "Br 4p": 32, "O 2p": 3, "the rest": 1}, "shares_of_the_highest_filled_state_percent": {"Br 4p": 69, "W 5d": 27, "the rest": 4}, "shares_of_the_lowest_empty_state_percent": {"W 5d": 64, "Br 4p": 35, "the rest": 1}}, "ground_state": {"method": "r²SCAN+U+rVV10", "program": "our DFT code", "energy_above_hull_meV_per_atom": 15, "magnetic_order": "antiferromagnetic"}, "notes_on_the_results": {"notes": ["The highest energy at which Rb 4p holds most of the states is −9.43 eV, and the next band begins 1.05 eV above that.", "The remaining notes are on the crystal's structure and ground state.", "The electrons with a U may settle in several states, and this is the lowest that a search found in this cell.", "The gap in r²SCAN+U+rVV10 may be too narrow, but a U on Mo or W can also open a gap in a crystal that is really a metal."]}, "run_times": {"this_property": ["Our DFT code, r²SCAN+U+rVV10 single point with density of states (14 atoms, 7×7×7 k-mesh, 15×15×15 k-mesh for the density of states, spin-polarised): 5.2 min on 16 vCPUs (Intel Xeon)."]}}